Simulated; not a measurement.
{"formula": "ScAuGa", "space_group": "Pnma", "property": "electric field gradients and quadrupole couplings", "method": {"name": "r²SCAN", "program": "dft", "known_error": "These runs use's own PAW data, which differ from the ground state's."}, "notes": ["The gradients are for atoms at rest. Vzz is the tensor's principal value of largest size. A coupling is the size of eQVzz/h, for the isotope's tabulated quadrupole moment Q (Stone, IAEA, INDC(NDS)-0833, 2021).", "Spin–orbit coupling is left out, which can move the gradients at and beside Au. In our tests it moved some heavy elements' by next to nothing, and Bi's in Bi₂Se₃ by over half."], "caution": "Some of these results are doubtful; see the notes after them.", "values": {"sites": {"Sc": {"Vzz_1e21_V_per_m2": -0.56, "asymmetry": 0.38, "isotope": "45Sc", "quadrupole_coupling_size_MHz": 2.97, "highest_NQR_line_MHz": 0.627}, "Au": {"Vzz_1e21_V_per_m2": 19.5, "asymmetry": 0.02, "Vzz_axis": "towards a neighbouring Ga", "isotope": "197Au", "quadrupole_coupling_size_MHz": 258, "highest_NQR_line_MHz": 129}, "Ga": {"Vzz_1e21_V_per_m2": 8.25, "asymmetry": 0.06, "isotope": "69Ga", "quadrupole_coupling_size_MHz": 34.1, "highest_NQR_line_MHz": 17.1}}}, "structure": {"cell": {"a": 6.666, "b": 4.358, "c": 7.557}, "sites": [["Sc", "4c", 0.0021, 0.25, 0.2178], ["Au", "4c", 0.283, 0.25, 0.9161], ["Ga", "4c", 0.2033, 0.25, 0.5865]], "relaxed_in": "r²SCAN", "starting_structure": "a calculated one from the Alexandria database"}, "ground_state": {"method": "r²SCAN", "program": "dft", "energy_above_hull_meV_per_atom": 0, "magnetic_order": "none"}, "notes_on_the_results": {"notes": ["Among the atoms of Au, Vzz lies along 2 different directions.", "By Löwdin's projections in the DFT code, Au's d orbitals hold 9.52 electrons, and dxy + dx²−y² − (dxz + dyz)/2 − dz² is −0.05, with z along the axis of Vzz. These counts move charge from anions to cations, so they compare only between sites with like neighbours, and to about 0.03 electron. A positive imbalance makes Vzz more positive, but uneven p orbitals, which aren't counted, often outweigh it.", "The gradient at Au is less sure than the known error says. Those of linear gold(I) were 11 to 38% too small, and those of square-planar gold(III) up to 1.9 mm/s off, most of all where the measured one is near zero.", "At Sc and Ga, a coarser mesh of k-points may change the gradient by up to a quarter, or by 0.04 × 10²¹ V/m² where it is small."]}, "run_times": {"this_property": ["r²SCAN single point with electric field gradients (12 atoms, 840 k-points): 60 s on 4 vCPUs (Intel Xeon).", "r²SCAN single point with electric field gradients on a coarser k-mesh as a check (12 atoms, 400 k-points): 21 s on 4 vCPUs (Intel Xeon).", "r²SCAN single point (12 atoms, 400 k-points): 73 s on 4 vCPUs (Intel Xeon).", "Together these used 10 vCPU-minutes."]}}